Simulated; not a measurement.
{"material": "A free film of tetragonal (P4₂/nmc) ZrO2 with (100) faces, 8 layers of cations thick, at its crystal's own lattice, with 1 × (3 O replaced by 2 N) on each face of the cell", "series": ["A free film of tetragonal (P4₂/nmc) ZrO2 with (100) faces, 8 layers of cations thick, at its crystal's own lattice, with both faces ended alike. What changes is the ending.", "A free film of a compound in the phase tetragonal (P4₂/nmc) with (100) faces, 8 layers of cations thick, at its crystal's own lattice, with 1 × (3 O replaced by 2 N) on each face of the cell. What changes is the compound.", "A free film of ZrO2 with faces that come from the fluorite cube's {110}, 8 layers of cations thick, at its crystal's own lattice, with 1 × (3 O replaced by 2 N) on each face of the cell. What changes is the phase and its face."], "method": "Plane-wave PAW DFT in VASP 6.6.1, with static nuclei and a 600 eV cutoff, on a neutral periodic film of Zr16O26N4 with 14 Å of vacuum and a dipole correction. It was cut from the crystal's r²SCAN+rVV10 structure (indexed on a cell of 3.595, 3.595 and 5.204 Å at 90.0°, 90.0° and 90.0°), with a face of 5.204 × 7.189 Å at 90.0°. Energies are on a 2×1 k-mesh that is shifted off Γ. Levels are on a 2×2 one with Γ, which can miss a band's edge, and so are HSE06's energies, as differences from r²SCAN+rVV10's. One-shot HSE06 is HSE06's energy and levels on r²SCAN+rVV10's orbitals, without self-consistency. There is no vibrational energy, substrate or electrode. The learned potential PET-MAD, with an electrostatic term of ours, relaxed 885 arrangements of a face on 2 cuts of the crystal, with the inside held, and then 61 whole films. It also relaxed 7 starts made from the forms that like films take at another thickness or strain, in a smaller cell or in a like compound. With steps from PET-MAD, r²SCAN+rVV10 relaxed 5 structures, and this is the lowest that keeps the phase. The others ended -0.15, +0.15, +0.15 and -0.34 eV from it. No larger cell was searched, and no other phase unless this film or a like one fell into it. Every atom was free, with no symmetry. The other functionals' values are single points on that structure and on its crystal's. By our own marks, a film keeps its phase if at most a twentieth of its middle layers' bonds break, as few are new, and as vectors they lie within 0.3 Å of the crystal's on average, and keep 40% of the differences between their lengths. A bond that moves by over 1.2 Å counts as broken.", "known_errors": ["We have no measured energy for this sort of ending.", "The crystals' ionisation energies in HSE06, one-shot or self-consistent, against 9 from photoemission on oxides and GaN: 7% off on average (our mark is 10%), and 3 are too large in size; the changes between them are 71% off (mark 50%), and 24 of 27 go the right way. This missed our marks.", "A search with twice the effort, from another seed, found a lower form, by over 0.02 J/m², in 3 of 34 films with an ending or moved ions that keep their phase. The largest gain was 0.09 J/m², or 8% of their mean surface energy.", "The records give the forms so found, but a film with no such start may have missed as much.", "In PBEsol, Quantum ESPRESSO's energies for each area differ from VASP's by 1.1% on average, in 82 of our bare films.", "On average over the 319 of our bare ZrO2 films that had both, one-shot HSE06 differs from self-consistent HSE06 by 0.2% in the energy for each area, +0.05 eV (+0.6%) in the ionisation energy and +0.12 eV (+2.4%) in the gap."], "doubts": ["Some of these results are doubtful; see the notes after them."], "thickness_at_the_crystal's_density_nm": 1.44, "r²SCAN+rVV10_phase": "Of the 96 bonds that its middle has as cut, it has broken 0, and it has made 0 new. As vectors they lie 0.22 Å from the crystal's, and have 80% of the differences between their lengths. The coordination there is 6.8. So it keeps its phase. It is only metastable, as another film that was found lies 0.34 eV a cell (21 meV per cation) lower in r²SCAN+rVV10, at the same lattice. Of the 96 bonds that that one's middle has as cut, it has broken 12, and it has made 0 new. As vectors they lie 0.63 Å from the crystal's, and have -7% of the differences between their lengths. The coordination there is 6.3. So it has left its phase, as it was cut. Of the compound's crystals that we calculated, each turned and strained to fit, the nearest to its middle is tetragonal (P4₂/nmc), with the atoms a root-mean-square 0.35 Å off, and the next is non-polar orthorhombic (Pbcn), at 0.36 Å. That is no close fit.", "energies": {"about": "The film's energy over that of its crystal and the gases, for the area of its two faces, so it's their mean. The cell takes up 4 NH3 and gives off 6 H2O, as free molecules at 0 K.", "surface_energy_J_per_m2": {"r²SCAN+rVV10": 3.73, "r²SCAN": 3.438, "PBEsol": 3.123, "LDA": 3.559, "one-shot HSE06": 3.119, "HSE06": 3.123, "spread_as_percent_of_the_main_value": 16}, "the_compound's_usual_phase": "monoclinic (P2₁/c)", "the_film's_energy_over_that_phase's_crystal_and_the_gases_meV_per_cation": {"r²SCAN+rVV10": 1149.7, "r²SCAN": 1083.4, "PBEsol": 990.4, "LDA": 1093.7, "one-shot HSE06": 1007.1, "HSE06": 1006.9}, "its_own_crystal's_part_of_that_meV_per_cation": {"r²SCAN+rVV10": 60.9, "r²SCAN": 79.8, "PBEsol": 78.7, "LDA": 54.7, "one-shot HSE06": 96.6, "HSE06": 95.3}, "coverage": "2.67 × (3 O replaced by 2 N) per nm²", "energy_of_the_change_from_the_bare_film_eV": {"for": "each (3 O replaced by 2 N)", "r²SCAN+rVV10": 5.016, "r²SCAN": 4.966, "PBEsol": 4.507, "LDA": 4.9, "one-shot HSE06": 4.564, "HSE06": 4.575, "methods_agree_on_the_sign": "yes"}}, "r²SCAN+rVV10_stress": {"about": "The film's stress beyond its crystal's, as the mean of its two faces. It's positive where a face would shrink, and x is along the cell's first axis.", "surface_stress_N_per_m": {"xx": -2.26, "yy": 3.99, "xy": -0.06}}, "levels_eV": {"the_top's_vacuum_over_the_bottom's": {"r²SCAN+rVV10": 0.0, "r²SCAN": 0.0, "PBEsol": 0.0, "LDA": 0.0, "HSE06": 0.0}, "about_the_edges": "Against the vacuum beside each face. The film's own edges are its last filled and first empty levels, wherever in the film they lie. The crystal's edges are those of the bulk, placed by the mean potential at the middle layers' cations, so they leave out surface states and confinement.", "the_film's_own_edges": {"r²SCAN+rVV10": {"top": {"ionisation_energy": 5.66, "electron_affinity": 2.02}, "bottom": {"ionisation_energy": 5.67, "electron_affinity": 2.02}, "gap": 3.64}, "one-shot HSE06": {"top": {"ionisation_energy": 6.25, "electron_affinity": 1.57}, "bottom": {"ionisation_energy": 6.25, "electron_affinity": 1.57}, "gap": 4.68}, "HSE06": {"top": {"ionisation_energy": 6.18, "electron_affinity": 1.56}, "bottom": {"ionisation_energy": 6.18, "electron_affinity": 1.57}, "gap": 4.61}}, "the_crystal's_edges": {"r²SCAN+rVV10": {"top": {"ionisation_energy": 6.42, "electron_affinity": 1.84}, "bottom": {"ionisation_energy": 6.42, "electron_affinity": 1.84}, "gap": 4.58}, "one-shot HSE06": {"top": {"ionisation_energy": 7.14, "electron_affinity": 1.35}, "bottom": {"ionisation_energy": 7.14, "electron_affinity": 1.35}, "gap": 5.79}, "HSE06": {"top": {"ionisation_energy": 7.03, "electron_affinity": 1.34}, "bottom": {"ionisation_energy": 7.04, "electron_affinity": 1.34}, "gap": 5.69}}}, "r²SCAN+rVV10_structure": {"about": "Coordinations are Hoppe's effective ones, with their weighted bond lengths. An anion's charge is Bader's, with its hydrogens'. A face's anions are those down to 1.2 Å under its outer layer of cations.", "space_group_within_0.05_A": "P-1", "its_cut_leaves_two_like_faces": true, "the_crystal": {"coordination": 6.7, "bond_A": 2.156, "bader_charge_e": 2.69, "anions": ["8 O on 4 cations at 2.23 Å, -1.34 e"]}, "layers_of_cations_from_the_top": {"coordination": [4.8, 5.7, 6.9, 6.7, 6.7, 6.9, 5.7, 4.8], "bond_A": [2.065, 2.135, 2.189, 2.16, 2.16, 2.189, 2.135, 2.065], "bader_charge_e": [2.49, 2.55, 2.66, 2.69, 2.69, 2.66, 2.55, 2.49]}, "spacings_between_them_A": [1.66, 1.696, 1.919, 1.708, 1.918, 1.696, 1.661], "their_changes_from_the_crystal's_percent": [-7.6, -5.6, 6.7, -5.0, 6.7, -5.6, -7.6], "each_face's_anions_and_any_foreign_ones_inside": {"top": ["1 O on 2 cations at 2.04 Å, -1.35 e", "2 O on 3 cations at 2.13 Å, -1.33 e"], "bottom": ["1 O on 2 cations at 2.04 Å, -1.35 e", "2 O on 3 cations at 2.13 Å, -1.33 e"], "inside": ["4 N on 4 cations at 2.16 Å, -1.68 e"]}, "cell_A": [[5.204, 0.0, 0.0], [0.0, 7.189, 0.0], [0.0, 0.0, 27.7]], "fractional_positions": {"O": "0.0509 0.9979 0.7478; 0.2518 0.4971 0.7380; 0.7742 0.4982 0.7247; 0.7726 0.2077 0.6667; 0.7748 0.7877 0.6659; 0.6990 0.4963 0.6048; 0.1922 0.9965 0.5964; 0.1906 0.4979 0.5925; 0.6979 0.0002 0.5917; 0.7987 0.7316 0.5337; 0.7957 0.2647 0.5332; 0.3017 0.2439 0.5326; 0.2944 0.7492 0.5310; 0.2057 0.4950 0.4690; 0.1981 0.0004 0.4674; 0.7041 0.9793 0.4668; 0.7014 0.5125 0.4663; 0.8019 0.2439 0.4083; 0.3094 0.7463 0.4075; 0.3077 0.2476 0.4036; 0.8010 0.7478 0.3952; 0.7252 0.4564 0.3341; 0.7274 0.0364 0.3334; 0.7258 0.7460 0.2753; 0.2482 0.7471 0.2620; 0.4493 0.2463 0.2522", "Zr": "0.0281 0.2627 0.7214; 0.0286 0.7333 0.7211; 0.4985 0.4981 0.6721; 0.4760 0.9978 0.6505; 0.9897 0.2529 0.6007; 0.9879 0.7418 0.5995; 0.5013 0.5004 0.5341; 0.4903 0.9921 0.5275; 0.0096 0.2522 0.4725; 0.9987 0.7438 0.4659; 0.5120 0.5025 0.4006; 0.5103 0.9914 0.3992; 0.0240 0.2464 0.3495; 0.0015 0.7460 0.3279; 0.4714 0.5109 0.2789; 0.4719 0.9814 0.2786", "N": "0.2764 0.7457 0.6655; 0.2728 0.2501 0.6650; 0.2271 0.9941 0.3350; 0.2236 0.4985 0.3345"}}, "notes_on_the_results": {"doubts": ["No barrier towards the lower film was calculated, so this one may only rest on a shoulder on the way there.", "The bare film leaves this phase, so the energy of the change from it includes that, and is only rough. "]}, "run_times": ["a crystal's r²SCAN+rVV10 relaxation in VASP, with steps from PET-MAD, 10 runs (12 to 24 atoms): 274 to 1,537 s each on 16 vCPUs (AMD EPYC, Intel Xeon).", "a search of the faces with the learned potential PET-MAD, 6 runs (46 to 48 atoms): 177 to 466 s each on 16 vCPUs (AMD EPYC, Intel Xeon).", "a film's r²SCAN+rVV10 relaxation in VASP, with steps from PET-MAD, 14 runs (46 to 48 atoms): 285 to 2,186 s each on 16 vCPUs (AMD EPYC, Intel Xeon).", "relaxations with the learned potential PET-MAD, 6 runs (46 to 48 atoms): 33 to 116 s each on 8 vCPUs (AMD EPYC, Intel Xeon).", "a film's single points in VASP, in r²SCAN+rVV10, r²SCAN, PBEsol and the LDA, with Bader's charges by critic2, 2 runs (46 to 48 atoms): 654 to 793 s each on 16 vCPUs (AMD EPYC).", "a film's one-shot HSE06 single point in VASP, after one in r²SCAN+rVV10, 2 runs (46 to 48 atoms): 587 to 881 s each on 16 vCPUs (Intel Xeon).", "a film's HSE06 single point in VASP, after one in r²SCAN+rVV10, 2 runs (46 to 48 atoms): 3,158 to 3,760 s each on 32 vCPUs (AMD EPYC).", "a crystal's single points in VASP, in r²SCAN+rVV10, r²SCAN, PBEsol and the LDA, with Bader's charges by critic2 (12 atoms): 193 s on 8 vCPUs (AMD EPYC).", "a crystal's one-shot HSE06 single point in VASP, after one in r²SCAN+rVV10, 3 runs (12 atoms): 183 to 250 s each on 8 vCPUs (AMD EPYC).", "a crystal's HSE06 single point in VASP, after one in r²SCAN+rVV10, 3 runs (12 atoms): 925 to 1,148 s each on 32 vCPUs (AMD EPYC).", "a crystal's single points in VASP, in r²SCAN+rVV10, r²SCAN, PBEsol and the LDA, with Bader's charges by critic2, 2 runs (12 atoms): 155 to 179 s each on 16 vCPUs (AMD EPYC).", "a crystal's r²SCAN+rVV10 relaxation in VASP, with steps from PET-MAD, 2 runs (12 atoms): 330 to 446 s each on 8 vCPUs (Intel Xeon).", "a molecule's r²SCAN+rVV10 relaxation in VASP, and its single points in the other functionals, 2 runs (3 to 4 atoms): 344 to 457 s each on 16 vCPUs (AMD EPYC, Intel Xeon)."]}